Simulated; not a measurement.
{"material": "Dy on 3C-SiC(001)", "family": "contacts to silicon carbide", "design": {"semiconductor": "3C-SiC", "face": "(001)", "contact": "Dy"}, "name": "Dy on 3C-SiC(001)", "semiconductor": "3C-SiC", "semiconductor_face": "(001)", "contact": "Dy", "contact_structure": "hcp", "contact_space_group": "P6_3/mmc", "spin": "none, so any magnetic order is left out", "terminating_element": null, "segregated_element": null, "method": "Periodic cells of alternating semiconductor and contact, each with two interfaces and its own orientation of the contact, which takes the strain. The learned potential PET-MAD chose each cell's endings and arrangement. Our DFT code then relaxed all but the semiconductor's middle in r²SCAN (PAW, 480 eV). A barrier joins r²SCAN's Fermi level to the bulk's HSE06 band edges through the electrostatic potential in that middle, with spin–orbit coupling in the valence edge. It and the interface energy are means of the cell's two interfaces. The interface energy is against the bulk semiconductor and the strained contact, whose strain energy is the learned potential's, at the chemical potentials given, which are in the middle of any range that is left free, and against the pure element for any added atoms. That with no reservoir has each cell at the potentials that favour it least, of those that the two crystals allow. A relaxation has settled once its forces are under 0.12 eV/Å and the next step promises under 0.03 eV, or once they are under 0.35 eV/Å and two steps have gained under 0.03 eV.", "check_against_measurements": {"summary": "This method failed its comparison with measurements on such contacts. Against 8 published barriers of cleanly laid or reacted contacts on bare 6H-SiC, it was 0.39 eV off (root mean square), and 0.18 eV too high on average. Seven more, on oxygen-covered 3C-SiC, were 0.71 eV too low. Over all 15, the difference between two contacts was 0.51 eV off, which is worse than the 0.41 eV of predicting none, and had the right sign in only 12 of 23 pairs that differ by 0.2 eV or more. Most compounds, and interface energies, are unchecked. The calculated gaps are 0.11 to 0.14 eV under the measured ones in Hara's thesis (Kyoto University). So these values are this method's, and aren't known to be a real contact's.", "properties": {}}, "known_limit": "Where our DFT code holds a lanthanide's 4f shell in the core, it uses pslibrary's PAW files with an added f projector. That projector was set by agreement with VASP, so a repeat in VASP isn't wholly independent.", "notes": ["the 4f electrons of Dy are held in the core, as for a trivalent atom", "every interface is clean and at 0 K; the search lets the outer 3 to 4 Å of each crystal mix, which for a reactive metal can take up most or all of the contact, as that may be only 11 Å thick", "the search is short and can miss the lowest arrangement, and the barriers have no image lowering or band bending", "the k-mesh is shifted to leave out the zone's centre, so states at a band's very edge aren't sampled; a negative barrier means that the Fermi level lies in the band, and its size is rough", "VASP supplied the band edges' small steps from the k-mesh to the true extrema, and the spin–orbit shift", "the learned potential was given Y in place of Dy"], "electron_barrier_eV": 0.38, "hole_barrier_eV": 1.84, "hse06_band_gap_eV": 2.22, "interface_energy_J_per_m2": 0.8, "interface_energy_with_no_reservoir_J_per_m2": 1.02, "values_are": "means over the cells", "cells_without_a_result": 0, "barrier_standard_error_eV": 0.19, "barrier_standard_error_is": "from the 0.27 eV by which such a contact's cells usually scatter", "chemical_potentials_against_the_elements_eV": {"Si": -0.36, "C": -0.36, "Dy": 0.0}, "cells": [{"contact_face": "(0001)", "contact_strains_percent": [1.7, -2.1], "area_angstrom2": 56.9, "formula": "C57Dy30Si60", "electron_barrier_eV": 0.49, "hole_barrier_eV": 1.73, "interface_energy_J_per_m2": 0.83, "rough_electron_barriers_at_the_semiconductors_upper_and_lower_faces_from_the_field_in_its_middle_eV": [0.57, 0.41], "k_mesh": [6, 4, 1], "largest_force_eV_per_angstrom": 0.116, "relaxation_settled": true, "thickest_mixed_layer_angstrom": 0.0, "contact_atoms": 30, "contact_atoms_over_3.6_angstrom_from_the_semiconductors": 20, "structure_from_the_learned_potential": {"lattice_angstrom": [[-6.157, 0.0, 0.0], [-3.079, -9.236, 0.0], [1.147, 1.857, 39.125]], "species": ["Dy", "Dy", "Dy", "Dy", "Dy", "Dy", "Dy", "Dy", "Dy", "Dy", "Si", "Si", "Si", "Si", "Si", "Si", "C", "C", "C", "C", "C", "C", "Si", "Si", "Si", "Si", "Si", "Si", "C", "C", "C", "C", "C", "C", "Si", "Si", "Si", "Si", "Si", "Si", "C", "C", "C", "C", "C", "C", "Si", "Si", "Si", "Si", "Si", "Si", "C", "C", "C", "C", "C", "C", "Si", "Si", "Si", "Si", "Si", "Si", "C", "C", "C", "C", "C", "C", "Si", "Si", "Si", "Si", "Si", "Si", "C", "C", "C", "C", "C", "C", "Si", "Si", "Si", "Si", "Si", "Si", "C", "C", "C", "C", "C", "C", "Si", "Si", "Si", "Si", "Si", "Si", "C", "C", "C", "C", "C", "C", "Si", "Si", "Si", "Si", "Si", "Si", "C", "C", "C", "C", "C", "C", "Si", "Si", "Si", "Si", "Si", "Si", "C", "C", "C", "Dy", "Dy", "Dy", "Dy", "Dy", "Dy", "Dy", "Dy", "Dy", "Dy", "Dy", "Dy", "Dy", "Dy", "Dy", "Dy", "Dy", "Dy", "Dy", "Dy"], "cartesian_positions_angstrom": [[-5.161, -6.526, -15.625], [-5.159, -2.682, -15.623], [-2.14, -1.004, -15.606], [-8.302, -8.204, -15.602], [-2.213, -4.604, -15.521], [-6.13, -4.602, -12.996], [-6.168, -0.812, -12.811], [-6.166, -8.395, -12.817], [-3.082, -6.368, -12.219], [-3.081, -2.851, -12.214], [-7.418, -4.613, -10.38], [-4.892, -4.614, -10.374], [-4.884, -7.769, -10.315], [-4.884, -1.458, -10.315], [-1.276, -1.459, -10.313], [-7.437, -7.767, -10.314], [-4.618, -3.058, -9.304], [-7.698, -6.165, -9.305], [-1.541, -3.06, -9.305], [-4.618, -6.168, -9.304], [-7.699, -9.23, -9.172], [-4.621, -9.231, -9.172], [-3.079, -3.074, -8.212], [-3.079, -6.154, -8.211], [-6.157, -3.06, -8.179], [-6.158, -6.167, -8.179], [-3.081, -9.202, -8.116], [-3.081, -0.025, -8.116], [-3.08, -4.615, -7.122], [-6.158, -4.614, -7.106], [-6.159, -1.538, -7.073], [-6.158, -7.69, -7.073], [-3.08, -1.569, -7.071], [-3.08, -7.659, -7.07], [-1.544, -4.616, -6.004], [-4.615, -4.615, -6.004], [-7.697, -7.683, -5.982], [-1.541, -1.549, -5.982], [-4.618, -1.549, -5.983], [-4.618, -7.683, -5.982], [-1.539, -3.085, -4.902], [-1.54, 0.002, -4.904], [-4.618, -3.084, -4.902], [-4.618, 0.002, -4.905], [-7.696, -6.147, -4.902], [-4.618, -6.147, -4.902], [-6.157, -6.157, -3.81], [-6.157, -3.079, -3.81], [-3.079, -6.157, -3.81], [-3.079, -3.079, -3.81], [-3.079, 0.0, -3.81], [0.0, 0.0, -3.81], [-6.157, -4.618, -2.721], [-6.157, -1.539, -2.721], [-3.079, -4.618, -2.721], [-3.079, -1.539, -2.721], [-6.157, -7.696, -2.721], [-3.079, -7.696, -2.721], [-4.618, -7.696, -1.633], [-4.618, -4.618, -1.633], [-7.696, -7.696, -1.633], [-1.539, -4.618, -1.633], [-1.539, -1.539, -1.633], [-4.618, -1.539, -1.633], [-4.618, -6.157, -0.544], [-4.618, -3.079, -0.544], [-7.696, -6.157, -0.544], [-1.539, -3.079, -0.544], [-1.539, 0.0, -0.544], [-4.618, 0.0, -0.544], [-3.079, -9.236, 0.544], [-3.079, -6.157, 0.544], [-6.157, -9.236, 0.544], [-6.157, -6.157, 0.544], [-6.157, -3.079, 0.544], [-3.079, -3.079, 0.544], [-3.079, -7.696, 1.633], [-3.079, -4.618, 1.633], [-6.157, -7.696, 1.633], [-6.157, -4.618, 1.633], [-6.157, -1.539, 1.633], [-3.079, -1.539, 1.633], [-4.618, -1.539, 2.721], [-7.696, -7.696, 2.721], [-1.539, -1.539, 2.721], [-4.618, -7.696, 2.721], [-4.618, -4.618, 2.721], [-1.539, -4.618, 2.721], [-7.696, -9.236, 3.81], [-7.696, -6.157, 3.81], [-4.618, -9.236, 3.81], [-4.618, -6.157, 3.81], [-4.618, -3.079, 3.81], [-1.539, -3.079, 3.81], [-3.08, -3.096, 4.9], [-6.156, -9.238, 4.891], [-6.156, -3.101, 4.908], [-3.078, -9.238, 4.891], [-3.08, -6.143, 4.9], [-6.156, -6.138, 4.908], [-6.153, -1.56, 5.962], [-6.152, -7.68, 5.961], [-3.08, -7.68, 5.963], [-3.079, -1.56, 5.963], [-3.085, -4.62, 6.034], [-6.161, -4.62, 6.068], [-7.69, -7.678, 7.026], [-1.534, -1.565, 7.028], [-4.617, -1.561, 7.04], [-4.616, -7.68, 7.04], [-1.573, -4.622, 7.171], [-4.596, -4.62, 7.174], [-7.683, -9.229, 8.041], [-1.525, -0.012, 8.041], [-7.706, -6.212, 8.222], [-1.551, -3.032, 8.221], [-4.607, -6.202, 8.252], [-4.61, -3.038, 8.251], [-6.134, -9.246, 9.092], [-6.135, 0.002, 9.092], [-6.165, -6.222, 9.329], [-6.168, -3.022, 9.328], [-3.062, -6.61, 9.351], [-3.066, -2.635, 9.352], [-6.182, -1.35, 10.408], [-6.186, -7.894, 10.408], [-6.267, -4.622, 10.476], [-4.056, -4.618, 11.504], [-4.085, -8.384, 11.647], [-4.085, -0.853, 11.648], [-7.136, -6.396, 11.975], [-0.978, -2.841, 11.976], [-5.021, -2.778, 14.812], [-5.022, -6.431, 14.814], [-2.021, -0.873, 14.828], [-8.176, -8.337, 14.829], [-2.008, -4.605, 14.906], [-4.072, -8.288, 17.719], [-7.146, -6.459, 17.716], [-4.081, -4.596, 17.738], [-0.983, -2.745, 17.715], [-4.076, -0.917, 17.732], [-8.14, -8.272, 20.627], [-5.063, -6.461, 20.632], [-1.974, -4.582, 20.616], [-5.078, -2.746, 20.675], [-1.977, -0.917, 20.619]]}, "structure_relaxed_in_r2scan": {"lattice_angstrom": [[-6.157, 0.0, 0.0], [-3.079, -9.236, 0.0], [1.159, 1.846, 38.855]], "species": ["Dy", "Dy", "Dy", "Dy", "Dy", "Dy", "Dy", "Dy", "Dy", "Dy", "Si", "Si", "Si", "Si", "Si", "Si", "C", "C", "C", "C", "C", "C", "Si", "Si", "Si", "Si", "Si", "Si", "C", "C", "C", "C", "C", "C", "Si", "Si", "Si", "Si", "Si", "Si", "C", "C", "C", "C", "C", "C", "Si", "Si", "Si", "Si", "Si", "Si", "C", "C", "C", "C", "C", "C", "Si", "Si", "Si", "Si", "Si", "Si", "C", "C", "C", "C", "C", "C", "Si", "Si", "Si", "Si", "Si", "Si", "C", "C", "C", "C", "C", "C", "Si", "Si", "Si", "Si", "Si", "Si", "C", "C", "C", "C", "C", "C", "Si", "Si", "Si", "Si", "Si", "Si", "C", "C", "C", "C", "C", "C", "Si", "Si", "Si", "Si", "Si", "Si", "C", "C", "C", "C", "C", "C", "Si", "Si", "Si", "Si", "Si", "Si", "C", "C", "C", "Dy", "Dy", "Dy", "Dy", "Dy", "Dy", "Dy", "Dy", "Dy", "Dy", "Dy", "Dy", "Dy", "Dy", "Dy", "Dy", "Dy", "Dy", "Dy", "Dy"], "cartesian_positions_angstrom": [[-5.148, -6.534, -15.606], [-5.142, -2.677, -15.608], [-2.16, -1.016, -15.591], [-8.318, -8.185, -15.598], [-2.236, -4.596, -15.574], [-6.176, -4.612, -13.013], [-6.116, -0.84, -12.808], [-6.116, -8.393, -12.809], [-3.089, -6.371, -12.266], [-3.096, -2.862, -12.265], [-7.471, -4.616, -10.394], [-4.858, -4.618, -10.406], [-4.834, -7.769, -10.342], [-4.834, -1.464, -10.34], [-1.317, -1.464, -10.354], [-7.474, -7.768, -10.353], [-4.62, -3.07, -9.303], [-7.697, -6.167, -9.302], [-1.539, -3.066, -9.303], [-4.62, -6.164, -9.303], [-7.695, -9.231, -9.183], [-4.616, -9.237, -9.184], [-3.079, -3.079, -8.21], [-3.08, -6.154, -8.21], [-6.158, -3.066, -8.18], [-6.158, -6.169, -8.18], [-3.078, -9.205, -8.129], [-3.077, -0.028, -8.129], [-3.079, -4.617, -7.109], [-6.158, -4.617, -7.097], [-6.156, -1.539, -7.073], [-6.157, -7.696, -7.073], [-3.079, -1.568, -7.067], [-3.079, -7.665, -7.068], [-1.544, -4.617, -6.002], [-4.614, -4.618, -6.002], [-7.697, -7.686, -5.986], [-1.54, -1.548, -5.986], [-4.618, -1.549, -5.985], [-4.618, -7.686, -5.985], [-1.539, -3.084, -4.899], [-1.539, 0.0, -4.902], [-4.619, -3.084, -4.899], [-4.618, 0.001, -4.902], [-7.696, -6.151, -4.899], [-4.619, -6.151, -4.899], [-6.157, -6.157, -3.81], [-6.157, -3.079, -3.81], [-3.079, -6.157, -3.81], [-3.079, -3.079, -3.81], [-3.079, 0.0, -3.81], [0.0, 0.0, -3.81], [-6.157, -4.618, -2.721], [-6.157, -1.539, -2.721], [-3.079, -4.618, -2.721], [-3.079, -1.539, -2.721], [-6.157, -7.696, -2.721], [-3.079, -7.696, -2.721], [-4.618, -7.696, -1.633], [-4.618, -4.618, -1.633], [-7.696, -7.696, -1.633], [-1.539, -4.618, -1.633], [-1.539, -1.539, -1.633], [-4.618, -1.539, -1.633], [-4.618, -6.157, -0.544], [-4.618, -3.079, -0.544], [-7.696, -6.157, -0.544], [-1.539, -3.079, -0.544], [-1.539, 0.0, -0.544], [-4.618, 0.0, -0.544], [-3.079, -9.236, 0.544], [-3.079, -6.157, 0.544], [-6.157, -9.236, 0.544], [-6.157, -6.157, 0.544], [-6.157, -3.079, 0.544], [-3.079, -3.079, 0.544], [-3.079, -7.696, 1.633], [-3.079, -4.618, 1.633], [-6.157, -7.696, 1.633], [-6.157, -4.618, 1.633], [-6.157, -1.539, 1.633], [-3.079, -1.539, 1.633], [-4.618, -1.539, 2.721], [-7.696, -7.696, 2.721], [-1.539, -1.539, 2.721], [-4.618, -7.696, 2.721], [-4.618, -4.618, 2.721], [-1.539, -4.618, 2.721], [-7.696, -9.236, 3.81], [-7.696, -6.157, 3.81], [-4.618, -9.236, 3.81], [-4.618, -6.157, 3.81], [-4.618, -3.079, 3.81], [-1.539, -3.079, 3.81], [-3.081, -3.094, 4.906], [-6.158, -9.24, 4.895], [-6.157, -3.097, 4.913], [-3.079, -9.232, 4.895], [-3.081, -6.142, 4.906], [-6.157, -6.139, 4.913], [-6.156, -1.551, 5.963], [-6.156, -7.685, 5.964], [-3.082, -7.678, 5.97], [-3.082, -1.558, 5.97], [-3.086, -4.618, 6.036], [-6.163, -4.618, 6.065], [-7.693, -7.674, 7.038], [-1.535, -1.562, 7.039], [-4.624, -1.557, 7.05], [-4.624, -7.68, 7.051], [-1.573, -4.618, 7.179], [-4.6, -4.618, 7.179], [-7.686, -9.226, 8.052], [-1.529, -0.011, 8.054], [-7.711, -6.21, 8.23], [-1.554, -3.026, 8.23], [-4.62, -6.2, 8.249], [-4.621, -3.037, 8.249], [-6.139, -9.253, 9.113], [-6.137, 0.016, 9.112], [-6.176, -6.212, 9.346], [-6.177, -3.025, 9.347], [-3.072, -6.574, 9.364], [-3.073, -2.659, 9.363], [-6.177, -1.35, 10.425], [-6.179, -7.887, 10.425], [-6.262, -4.618, 10.483], [-4.078, -4.614, 11.553], [-4.055, -8.376, 11.672], [-4.053, -0.857, 11.676], [-7.088, -6.408, 12.038], [-0.931, -2.822, 12.039], [-4.959, -2.782, 14.837], [-4.954, -6.428, 14.832], [-1.968, -0.856, 14.861], [-8.119, -8.358, 14.862], [-1.967, -4.605, 14.969], [-4.056, -8.278, 17.654], [-7.132, -6.472, 17.632], [-4.08, -4.59, 17.696], [-0.969, -2.741, 17.632], [-4.068, -0.925, 17.676], [-8.142, -8.273, 20.509], [-5.07, -6.48, 20.502], [-1.965, -4.591, 20.45], [-5.072, -2.75, 20.588], [-1.97, -0.93, 20.448]]}}, {"contact_face": "(0001)", "contact_strains_percent": [-2.1, -3.1], "area_angstrom2": 75.8, "formula": "C72Dy42Si80", "electron_barrier_eV": 0.27, "hole_barrier_eV": 1.95, "interface_energy_J_per_m2": 0.76, "rough_electron_barriers_at_the_semiconductors_upper_and_lower_faces_from_the_field_in_its_middle_eV": [0.16, 0.39], "k_mesh": [4, 2, 1], "largest_force_eV_per_angstrom": 0.113, "relaxation_settled": true, "thickest_mixed_layer_angstrom": 0.0, "contact_atoms": 42, "contact_atoms_over_3.6_angstrom_from_the_semiconductors": 28, "structure_from_the_learned_potential": {"lattice_angstrom": [[-6.157, 0.0, 0.0], [-3.079, -12.314, 0.0], [3.684, 2.412, 38.938]], "species": ["Dy", "Dy", "Dy", "Dy", "Dy", "Dy", "Dy", "Dy", "Dy", "Dy", "Dy", "Dy", "Dy", "Dy", "Si", "Si", "Si", "Si", "Si", "Si", "Si", "Si", "C", "C", "C", "C", "C", "C", "C", "C", "Si", "Si", "Si", "Si", "Si", "Si", "Si", "Si", "C", "C", "C", "C", "C", "C", "C", "C", "Si", "Si", "Si", "Si", "Si", "Si", "Si", "Si", "C", "C", "C", "C", "C", "C", "C", "C", "Si", "Si", "Si", "Si", "Si", "Si", "Si", "Si", "C", "C", "C", "C", "C", "C", "C", "C", "Si", "Si", "Si", "Si", "Si", "Si", "Si", "Si", "C", "C", "C", "C", "C", "C", "C", "C", "Si", "Si", "Si", "Si", "Si", "Si", "Si", "Si", "C", "C", "C", "C", "C", "C", "C", "C", "Si", "Si", "Si", "Si", "Si", "Si", "Si", "Si", "C", "C", "C", "C", "C", "C", "C", "C", "Si", "Si", "Si", "Si", "Si", "Si", "Si", "Si", "C", "C", "C", "C", "C", "C", "C", "C", "Si", "Si", "Si", "Si", "Si", "Si", "Si", "Si", "C", "C", "C", "C", "C", "C", "C", "C", "Si", "Si", "Si", "Si", "Si", "Si", "Si", "Si", "Dy", "Dy", "Dy", "Dy", "Dy", "Dy", "Dy", "Dy", "Dy", "Dy", "Dy", "Dy", "Dy", "Dy", "Dy", "Dy", "Dy", "Dy", "Dy", "Dy", "Dy", "Dy", "Dy", "Dy", "Dy", "Dy", "Dy", "Dy"], "cartesian_positions_angstrom": [[-5.248, -9.224, -15.784], [-2.122, -0.512, -15.679], [-5.2, -5.625, -15.678], [-5.242, -2.088, -15.617], [-2.16, -4.045, -15.623], [-2.233, -7.496, -15.512], [-8.393, -10.953, -15.513], [-6.126, -10.973, -12.999], [-6.124, -7.473, -12.995], [-3.112, -2.291, -12.79], [-6.192, -3.845, -12.785], [-3.084, -5.862, -12.176], [-6.164, -0.281, -12.184], [-3.069, -9.228, -12.128], [-7.4, -10.812, -10.374], [-7.399, -7.649, -10.374], [-4.906, -10.81, -10.37], [-4.905, -7.652, -10.369], [-1.818, -1.626, -10.294], [-4.896, -4.522, -10.294], [-4.354, -1.622, -10.288], [-1.271, -4.526, -10.287], [-7.696, -9.231, -9.33], [-4.618, -9.231, -9.324], [-1.542, -0.026, -9.285], [-4.62, -6.12, -9.285], [-4.616, -0.024, -9.282], [-1.538, -6.123, -9.283], [-4.622, -3.074, -9.145], [-1.544, -3.073, -9.145], [-3.078, -9.232, -8.236], [-6.158, -0.002, -8.2], [-3.079, -6.147, -8.2], [-6.157, -9.231, -8.199], [-3.078, -0.021, -8.162], [-6.156, -6.126, -8.163], [-6.16, -3.041, -8.095], [-3.082, -3.106, -8.095], [-3.078, -7.7, -7.127], [-3.079, -10.764, -7.128], [-6.158, -10.77, -7.108], [-6.158, -7.693, -7.108], [-6.158, -4.612, -7.055], [-3.08, -1.536, -7.055], [-6.159, -1.5, -7.053], [-3.08, -4.65, -7.054], [-4.613, -7.699, -6.007], [-7.701, -10.768, -6.007], [-7.701, -7.699, -6.007], [-4.613, -10.768, -6.008], [-1.541, -4.628, -5.972], [-4.619, -1.525, -5.971], [-4.618, -4.628, -5.972], [-1.54, -1.525, -5.971], [-7.698, -9.234, -4.914], [-1.54, -6.168, -4.9], [-1.54, -3.077, -4.898], [-4.616, -9.234, -4.914], [-4.618, -6.168, -4.901], [-4.618, -3.077, -4.898], [-4.618, 0.015, -4.9], [-1.54, 0.015, -4.9], [-6.157, -12.314, -3.81], [-6.157, -9.236, -3.81], [-6.157, -6.157, -3.81], [-3.079, -12.314, -3.81], [-3.079, -9.236, -3.81], [-3.079, -6.157, -3.81], [-3.079, -3.079, -3.81], [-6.157, -3.079, -3.81], [-6.157, -10.775, -2.721], [-6.157, -7.696, -2.721], [-6.157, -4.618, -2.721], [-3.079, -10.775, -2.721], [-3.079, -7.696, -2.721], [-3.079, -4.618, -2.721], [-3.079, -1.539, -2.721], [-6.157, -1.539, -2.721], [-1.539, -1.539, -1.633], [-4.618, -10.775, -1.633], [-4.618, -7.696, -1.633], [-4.618, -1.539, -1.633], [-7.696, -10.775, -1.633], [-7.696, -7.696, -1.633], [-1.539, -4.618, -1.633], [-4.618, -4.618, -1.633], [-1.539, 0.0, -0.544], [-4.618, -9.236, -0.544], [-4.618, -6.157, -0.544], [-4.618, 0.0, -0.544], [-7.696, -9.236, -0.544], [-1.539, -6.157, -0.544], [-1.539, -3.079, -0.544], [-4.618, -3.079, -0.544], [-6.157, -3.079, 0.544], [-3.079, -12.314, 0.544], [-3.079, -9.236, 0.544], [-3.079, -3.079, 0.544], [-6.157, -12.314, 0.544], [-6.157, -9.236, 0.544], [-6.157, -6.157, 0.544], [-3.079, -6.157, 0.544], [-6.157, -1.539, 1.633], [-3.079, -10.775, 1.633], [-3.079, -7.696, 1.633], [-3.079, -1.539, 1.633], [-6.157, -10.775, 1.633], [-6.157, -7.696, 1.633], [-6.157, -4.618, 1.633], [-3.079, -4.618, 1.633], [-4.618, -4.618, 2.721], [-4.618, -1.539, 2.721], [-7.696, -10.775, 2.721], [-1.539, -4.618, 2.721], [-1.539, -1.539, 2.721], [-4.618, -10.775, 2.721], [-4.618, -7.696, 2.721], [-7.696, -7.696, 2.721], [-4.618, -3.079, 3.81], [-7.696, -12.314, 3.81], [-7.696, -9.236, 3.81], [-1.539, -3.079, 3.81], [-4.618, -12.314, 3.81], [-4.618, -9.236, 3.81], [-4.618, -6.157, 3.81], [-1.539, -6.157, 3.81], [-3.077, -6.167, 4.895], [-3.07, -3.074, 4.896], [-6.148, -12.322, 4.896], [-6.158, -6.167, 4.895], [-6.165, -3.074, 4.896], [-3.086, -12.322, 4.896], [-3.08, -9.23, 4.895], [-6.155, -9.23, 4.895], [-6.17, -4.621, 5.974], [-3.066, -4.622, 5.974], [-6.144, -10.776, 5.974], [-3.092, -10.776, 5.974], [-6.156, -7.699, 6.011], [-3.078, -7.699, 6.011], [-6.17, -1.541, 6.012], [-3.066, -1.542, 6.011], [-7.696, -10.784, 7.011], [-4.618, -4.617, 7.011], [-4.617, -1.543, 7.071], [-1.54, -4.631, 7.073], [-4.618, -10.77, 7.074], [-7.695, -7.696, 7.104], [-4.616, -7.704, 7.106], [-1.539, -1.543, 7.138], [-7.696, -9.262, 8.096], [-4.618, -6.138, 8.098], [-4.619, -3.077, 8.13], [-4.619, -0.009, 8.13], [-1.54, -3.115, 8.201], [-4.619, -12.286, 8.2], [-7.696, -6.169, 8.238], [-4.618, -9.232, 8.241], [-3.119, -3.382, 9.214], [-6.199, -12.021, 9.216], [-6.117, -3.378, 9.216], [-3.038, -12.023, 9.218], [-3.003, -9.535, 9.224], [-6.082, -5.866, 9.225], [-3.151, -5.868, 9.227], [-6.231, -9.533, 9.227], [-4.618, -1.547, 11.073], [-7.682, -7.173, 11.25], [-4.606, -8.239, 11.251], [-4.62, -4.936, 11.634], [-7.7, -10.478, 11.638], [-4.616, -12.057, 11.705], [-1.538, -3.347, 11.704], [-5.742, -6.792, 14.415], [-2.66, -8.601, 14.419], [-2.658, -1.54, 14.438], [-5.656, -10.251, 14.474], [-2.575, -5.143, 14.476], [-5.656, -3.244, 14.492], [-8.731, -12.15, 14.492], [-4.657, -12.087, 17.4], [-7.74, -10.336, 17.413], [-4.655, -8.559, 17.41], [-1.581, -3.302, 17.406], [-4.652, -1.545, 17.434], [-7.735, -6.834, 17.426], [-4.66, -5.064, 17.405], [-8.766, -12.116, 20.362], [-5.685, -10.306, 20.364], [-2.63, -8.595, 20.37], [-5.684, -3.324, 20.37], [-2.601, -1.504, 20.36], [-5.669, -6.812, 20.38], [-2.632, -5.029, 20.363]]}, "structure_relaxed_in_r2scan": {"lattice_angstrom": [[-6.157, 0.0, 0.0], [-3.079, -12.314, 0.0], [3.596, 2.42, 38.511]], "species": ["Dy", "Dy", "Dy", "Dy", "Dy", "Dy", "Dy", "Dy", "Dy", "Dy", "Dy", "Dy", "Dy", "Dy", "Si", "Si", "Si", "Si", "Si", "Si", "Si", "Si", "C", "C", "C", "C", "C", "C", "C", "C", "Si", "Si", "Si", "Si", "Si", "Si", "Si", "Si", "C", "C", "C", "C", "C", "C", "C", "C", "Si", "Si", "Si", "Si", "Si", "Si", "Si", "Si", "C", "C", "C", "C", "C", "C", "C", "C", "Si", "Si", "Si", "Si", "Si", "Si", "Si", "Si", "C", "C", "C", "C", "C", "C", "C", "C", "Si", "Si", "Si", "Si", "Si", "Si", "Si", "Si", "C", "C", "C", "C", "C", "C", "C", "C", "Si", "Si", "Si", "Si", "Si", "Si", "Si", "Si", "C", "C", "C", "C", "C", "C", "C", "C", "Si", "Si", "Si", "Si", "Si", "Si", "Si", "Si", "C", "C", "C", "C", "C", "C", "C", "C", "Si", "Si", "Si", "Si", "Si", "Si", "Si", "Si", "C", "C", "C", "C", "C", "C", "C", "C", "Si", "Si", "Si", "Si", "Si", "Si", "Si", "Si", "C", "C", "C", "C", "C", "C", "C", "C", "Si", "Si", "Si", "Si", "Si", "Si", "Si", "Si", "Dy", "Dy", "Dy", "Dy", "Dy", "Dy", "Dy", "Dy", "Dy", "Dy", "Dy", "Dy", "Dy", "Dy", "Dy", "Dy", "Dy", "Dy", "Dy", "Dy", "Dy", "Dy", "Dy", "Dy", "Dy", "Dy", "Dy", "Dy"], "cartesian_positions_angstrom": [[-5.075, -9.212, -15.697], [-2.013, -0.494, -15.603], [-5.102, -5.625, -15.606], [-5.206, -2.088, -15.602], [-2.12, -4.046, -15.605], [-2.136, -7.5, -15.58], [-8.302, -10.951, -15.581], [-6.168, -10.962, -13.0], [-6.172, -7.511, -12.994], [-3.029, -2.249, -12.8], [-6.111, -3.883, -12.781], [-3.097, -5.856, -12.284], [-6.175, -0.291, -12.282], [-3.095, -9.229, -12.227], [-7.462, -10.814, -10.396], [-7.463, -7.655, -10.393], [-4.877, -10.817, -10.392], [-4.878, -7.65, -10.392], [-1.769, -1.615, -10.321], [-4.845, -4.544, -10.317], [-4.396, -1.618, -10.338], [-1.32, -4.541, -10.332], [-7.71, -9.235, -9.328], [-4.632, -9.233, -9.328], [-1.552, -0.022, -9.278], [-4.632, -6.137, -9.272], [-4.623, -0.025, -9.284], [-1.542, -6.133, -9.281], [-4.621, -3.076, -9.169], [-1.542, -3.078, -9.169], [-3.09, -9.237, -8.23], [-6.164, -0.003, -8.2], [-3.084, -6.148, -8.199], [-6.171, -9.236, -8.199], [-3.089, -0.023, -8.165], [-6.168, -6.13, -8.161], [-6.161, -3.05, -8.116], [-3.082, -3.114, -8.116], [-3.086, -7.701, -7.12], [-3.083, -10.768, -7.114], [-6.162, -10.774, -7.101], [-6.16, -7.696, -7.103], [-6.159, -4.611, -7.052], [-3.081, -1.547, -7.063], [-6.158, -1.51, -7.058], [-3.08, -4.649, -7.048], [-4.617, -7.701, -6.007], [-7.706, -10.769, -6.005], [-7.707, -7.701, -6.011], [-4.618, -10.771, -6.005], [-1.542, -4.627, -5.971], [-4.62, -1.528, -5.979], [-4.62, -4.626, -5.972], [-1.542, -1.528, -5.98], [-7.697, -9.232, -4.908], [-1.538, -6.173, -4.899], [-1.538, -3.074, -4.896], [-4.616, -9.235, -4.908], [-4.617, -6.169, -4.898], [-4.617, -3.075, -4.895], [-4.617, 0.011, -4.899], [-1.539, 0.01, -4.898], [-6.157, -12.314, -3.81], [-6.157, -9.236, -3.81], [-6.157, -6.157, -3.81], [-3.079, -12.314, -3.81], [-3.079, -9.236, -3.81], [-3.079, -6.157, -3.81], [-3.079, -3.079, -3.81], [-6.157, -3.079, -3.81], [-6.157, -10.775, -2.721], [-6.157, -7.696, -2.721], [-6.157, -4.618, -2.721], [-3.079, -10.775, -2.721], [-3.079, -7.696, -2.721], [-3.079, -4.618, -2.721], [-3.079, -1.539, -2.721], [-6.157, -1.539, -2.721], [-1.539, -1.539, -1.633], [-4.618, -10.775, -1.633], [-4.618, -7.696, -1.633], [-4.618, -1.539, -1.633], [-7.696, -10.775, -1.633], [-7.696, -7.696, -1.633], [-1.539, -4.618, -1.633], [-4.618, -4.618, -1.633], [-1.539, 0.0, -0.544], [-4.618, -9.236, -0.544], [-4.618, -6.157, -0.544], [-4.618, 0.0, -0.544], [-7.696, -9.236, -0.544], [-1.539, -6.157, -0.544], [-1.539, -3.079, -0.544], [-4.618, -3.079, -0.544], [-6.157, -3.079, 0.544], [-3.079, -12.314, 0.544], [-3.079, -9.236, 0.544], [-3.079, -3.079, 0.544], [-6.157, -12.314, 0.544], [-6.157, -9.236, 0.544], [-6.157, -6.157, 0.544], [-3.079, -6.157, 0.544], [-6.157, -1.539, 1.633], [-3.079, -10.775, 1.633], [-3.079, -7.696, 1.633], [-3.079, -1.539, 1.633], [-6.157, -10.775, 1.633], [-6.157, -7.696, 1.633], [-6.157, -4.618, 1.633], [-3.079, -4.618, 1.633], [-4.618, -4.618, 2.721], [-4.618, -1.539, 2.721], [-7.696, -10.775, 2.721], [-1.539, -4.618, 2.721], [-1.539, -1.539, 2.721], [-4.618, -10.775, 2.721], [-4.618, -7.696, 2.721], [-7.696, -7.696, 2.721], [-4.618, -3.079, 3.81], [-7.696, -12.314, 3.81], [-7.696, -9.236, 3.81], [-1.539, -3.079, 3.81], [-4.618, -12.314, 3.81], [-4.618, -9.236, 3.81], [-4.618, -6.157, 3.81], [-1.539, -6.157, 3.81], [-3.078, -6.158, 4.899], [-3.069, -3.069, 4.906], [-6.148, -12.324, 4.906], [-6.158, -6.158, 4.899], [-6.166, -3.068, 4.905], [-3.088, -12.324, 4.905], [-3.079, -9.237, 4.898], [-6.157, -9.237, 4.898], [-6.169, -4.613, 5.979], [-3.062, -4.614, 5.98], [-6.14, -10.779, 5.981], [-3.092, -10.78, 5.981], [-6.155, -7.698, 5.995], [-3.08, -7.698, 5.996], [-6.171, -1.539, 6.031], [-3.06, -1.539, 6.03], [-7.695, -10.787, 7.023], [-4.616, -4.607, 7.024], [-4.615, -1.54, 7.104], [-1.537, -4.628, 7.094], [-4.616, -10.77, 7.097], [-7.696, -7.693, 7.089], [-4.618, -7.701, 7.094], [-1.537, -1.541, 7.18], [-7.694, -9.259, 8.082], [-4.614, -6.133, 8.085], [-4.612, -3.091, 8.158], [-4.612, 0.012, 8.157], [-1.53, -3.131, 8.238], [-4.609, -12.267, 8.24], [-7.691, -6.176, 8.234], [-4.613, -9.221, 8.235], [-3.113, -3.355, 9.297], [-6.193, -12.037, 9.297], [-6.107, -3.344, 9.304], [-3.028, -12.05, 9.305], [-2.994, -9.454, 9.245], [-6.075, -5.942, 9.245], [-3.154, -5.937, 9.242], [-6.236, -9.461, 9.24], [-4.617, -1.543, 11.203], [-7.69, -7.07, 11.31], [-4.614, -8.337, 11.311], [-4.618, -4.957, 11.581], [-7.694, -10.444, 11.58], [-4.617, -12.145, 11.783], [-1.542, -3.252, 11.782], [-5.754, -6.808, 14.42], [-2.669, -8.598, 14.428], [-2.682, -1.551, 14.467], [-5.676, -10.253, 14.374], [-2.584, -5.159, 14.387], [-5.63, -3.251, 14.46], [-8.711, -12.136, 14.473], [-4.694, -12.081, 17.182], [-7.789, -10.331, 17.264], [-4.676, -8.558, 17.215], [-1.624, -3.319, 17.203], [-4.703, -1.544, 17.344], [-7.768, -6.834, 17.302], [-4.688, -5.054, 17.206], [-8.82, -12.104, 20.134], [-5.72, -10.306, 20.044], [-2.65, -8.597, 20.168], [-5.731, -3.334, 20.097], [-2.633, -1.506, 20.082], [-5.68, -6.81, 20.067], [-2.658, -5.014, 20.133]]}}], "notes_on_the_results": {"notes": ["the search could add or remove atoms at the chemical potentials given, as if from a reservoir, and the interface energy includes what that gained; had the two crystals been their only source, with pure elements left over, the same cells would give 1.02 J/m², or less if those elements reacted in turn"]}, "run_times": ["structure search with the learned potential PET-MAD, 2 runs (147 to 194 atoms): 610 to 1,054 s each on 16 vCPUs (AMD EPYC).", "r²SCAN relaxation in our DFT code, 2 runs (147 to 194 atoms): 141 to 544 s each on 16 vCPUs (AMD EPYC).", "r²SCAN single point in our DFT code (147 atoms): 1,152 s on 16 vCPUs (Intel Xeon).", "r²SCAN single point in our DFT code (194 atoms): 209 s on 16 vCPUs (Intel Xeon)."]}